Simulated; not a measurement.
{"formula": "TiOF", "space_group": "P4_12_12", "property": "magnetic ordering temperature, exchange couplings and magnons", "method": {"name": "r²SCAN+U (U = 1.4 eV on Ti) fit to collinear orders' energies, with a classical Monte Carlo", "program": "The DFT code and UppASD 6.0.2", "known_error": "On oxides and fluorides with a U it was mostly too low, and came within a quarter of the measured ordering temperature for 7 of 9 in our first test but only 1 of 11 in a second, where it gave 0.1 to 2 times the measured one, and it was far too high for a ferromagnetic iodide."}, "notes": ["The couplings are from the energies of collinear orders, with the relaxed crystal held. 20 runs were made, in cells of up to 24 atoms. The k-meshes have 32 to 64 points.", "The Curie–Weiss temperature is much rougher than an ordering temperature, and can have the wrong sign where couplings compete.", "A coupling's neighbours are the number of such pairs that an atom of its first site has, on average.", "With the same couplings, quantum spins S would have mean-field and Curie–Weiss temperatures (S + 1)/S times as large as these classical ones.", "With a U the couplings and magnons may still be too strong. Classical spins order too low, which can hide that in the temperature.", "The remaining notes are on the crystal's structure and ground state.", "r²SCAN+U can choose the wrong magnetic order, or give one to a crystal that really has none.", "A U can give moments to a compound with one d electron that really has none, as it does the metal SrVO₃, and VO₂, whose ions really pair."], "values": {"curie_temperature_K": 27, "mean_field_temperature_K": 50, "curie_weiss_temperature_K": 50, "model_keeps_the_order": true, "magnon_bandwidth_meV": 63, "spin_wave_stiffness_meV_Å2": 22, "exchange_stiffness_pJ_per_m": 0.25, "mean_spins_with_what_they_induce_μB": {"Ti": 1.0}, "chief_couplings": [{"pair": "Ti–Ti", "distance_Å": 3.24, "neighbours": 2, "J_meV": -1.18}, {"pair": "Ti–Ti", "distance_Å": 3.48, "neighbours": 4, "J_meV": 3.66}, {"pair": "Ti–Ti", "distance_Å": 3.9, "neighbours": 4, "J_meV": 0.21}, {"pair": "Ti–Ti", "distance_Å": 4.69, "neighbours": 4, "J_meV": 0.06}, {"pair": "Ti–Ti", "distance_Å": 5.42, "neighbours": 4, "J_meV": 0.03}, {"pair": "Ti–Ti", "distance_Å": 5.72, "neighbours": 4, "J_meV": 0.11}, {"pair": "Ti–Ti", "distance_Å": 5.98, "neighbours": 4, "J_meV": -0.05}, {"pair": "Ti–Ti", "distance_Å": 6.41, "neighbours": 2, "J_meV": -0.09}, {"pair": "Ti–Ti", "distance_Å": 6.63, "neighbours": 2, "J_meV": -0.23}, {"pair": "Ti–Ti", "distance_Å": 6.94, "neighbours": 2, "J_meV": -0.05}]}, "measured": ["Measured on TiOF (rutile, P42/mnm): Curie-Weiss temperature -77 K."], "structure": {"cell": {"a": 4.686, "c": 6.414}, "sites": [["Ti", "4a", 0.0357, 0.0357, 0], ["O", "4a", 0.3127, 0.3127, 0], ["F", "4a", 0.7058, 0.7058, 0]], "relaxed_in": "r²SCAN+U (U = 1.4 eV on Ti)", "starting_structure": "a calculated one from the Open Quantum Materials Database"}, "ground_state": {"method": "r²SCAN+U", "program": "dft", "energy_above_hull_meV_per_atom": 23, "magnetic_order": "ferromagnetic"}, "notes_on_the_results": {"notes": ["They are fitted to E = −Σ J e·e over pairs of unit vectors, so a positive J favours parallel spins. There are 10 couplings, out to 6.9 Å, which take in those of longer bonds. The fit has no separate term for 2 bonds within that reach, the shortest at 5.97 Å, so their couplings are either missing or taken in by others. The fit misses the energies by 0.01 meV per spin, where those energies span 16 meV per spin.", "All of one atom's couplings add up to: Ti +13.0 meV.", "In the model this order is stable against every small turn, so no spiral, canting or other order lies lower.", "The magnons are from linear spin-wave theory without anisotropy. Their stiffness is the geometric mean of three principal values that run from 14 to 27 meV Å².", "The remaining notes are on the crystal's structure and ground state.", "The crystal lies 23 meV per atom above another structure of this formula, one from our own calculations in space group Pmn2_1."]}, "run_times": {"this_property": ["r²SCAN+U single point, 19 runs (spin-polarised): from 16 s (12 atoms, 64 k-points) to 45 s (24 atoms, 32 k-points) on 4 vCPUs (Intel Xeon), summing to 9.7 min.", "r²SCAN+U single point (24 atoms, 32 k-points, spin-polarised): 12 s on 16 vCPUs (Intel Xeon).", "UppASD, classical Heisenberg Monte Carlo temperature scan with the model's ground state and spin waves (4 spins and 64 couplings per cell, supercells of some thousands of spins): 43 s on 16 vCPUs (AMD EPYC).", "Together these used 54 vCPU-minutes."]}}